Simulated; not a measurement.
{"formula": "LiScPtIn", "space_group": "F-43m", "property": "relaxed structure and formation energy", "method": {"name": "r²SCAN", "program": "dft", "known_error": "On alloys and other crystals with few anions or none in our tests, it missed measured formation enthalpies by 0.05 eV per atom and volumes by 1.5% on average. Its competing phases and elements may have used any of our builds. Put on one zero, their energies agreed within 0.13 meV per atom in nine of ten, but about one magnetic run in fifty ended in another state."}, "notes": ["A learned potential took the relaxation's first steps, and DFT finished it. No distortion of lower symmetry was looked for, except any that an order of spins or orbitals brings, so the crystal may be unstable against one.", "The values with spin–orbit coupling rest on a further run, with no atom moved. All the others leave it out.", "The hull is built from a list of measured and predicted phases of these elements, in the same method. Most of those were relaxed by a learned potential and then loosely by DFT, which in a few left the potential's cell as it was.", "In our tests the cohesive energies of 22 transition metals missed by 0.4 eV per atom on average, and a compound carries its elements' errors in proportion.", "The states at the Fermi level are averaged over about 0.1 eV.", "Our list of phases has no other structure of this formula, so none was compared."], "values": {"formation_energy_eV_per_atom": -0.879, "energy_above_hull_meV_per_atom": 0, "cohesive_energy_eV_per_atom": 4.3, "band_gap_eV": 0.0, "states_at_fermi_level_per_eV_per_atom": 0.66, "unenhanced_sommerfeld_coefficient_mJ_per_K2_per_mol_of_atoms": 1.55, "density_g_per_cm3": 8.67, "volume_Å3_per_atom": 17.32, "magnetic_order": "none", "formation_energy_with_spin_orbit_eV_per_atom": -0.874, "band_gap_with_spin_orbit_eV": 0.0, "states_at_fermi_level_with_spin_orbit_per_eV_per_atom": 0.64, "dimensions_of_bonding": 3, "is_polar": false, "nearest_neighbours_Å": {"Li–In": 2.82, "Sc–Pt": 2.82}, "neighbours": {"Li": "4 In at 2.82 Å, 4 Sc at 2.82 Å and 6 Pt at 3.26 Å", "Sc": "4 Pt at 2.82 Å, 4 Li at 2.82 Å and 6 In at 3.26 Å", "Pt": "4 Sc at 2.82 Å, 4 In at 2.82 Å and 6 Li at 3.26 Å", "In": "4 Li at 2.82 Å, 4 Pt at 2.82 Å and 6 Sc at 3.26 Å"}, "lowest_mixture_of_other_formulas": [{"formula": "Li3In2", "space_group": "R-3m", "share_of_atoms": 0.417, "formation_energy_eV_per_atom": -0.374, "structure_is_from": "the Materials Project"}, {"formula": "ScPt", "space_group": "Cmcm", "share_of_atoms": 0.333, "formation_energy_eV_per_atom": -1.32, "structure_is_from": "OQMD"}, {"formula": "ScPtIn", "space_group": "P-62m", "share_of_atoms": 0.25, "formation_energy_eV_per_atom": -1.027, "structure_is_from": "the Materials Project"}], "energy_above_that_mixture_meV_per_atom": -26}, "structure": {"cell": {"a": 6.52}, "sites": [["Li", "4a", 0, 0, 0], ["Sc", "4c", 0.25, 0.25, 0.25], ["Pt", "4b", 0.5, 0.5, 0.5], ["In", "4d", 0.75, 0.75, 0.75]], "relaxed_in": "r²SCAN", "before_relaxation": {"source": "a calculated one from the Open Quantum Materials Database", "space_group": "F-43m", "cell": {"a": 6.55}, "sites": [["Li", "4a", 0, 0, 0], ["Sc", "4c", 0.25, 0.25, 0.25], ["Pt", "4b", 0.5, 0.5, 0.5], ["In", "4d", 0.75, 0.75, 0.75]]}}, "notes_on_the_results": {"notes": ["The formation energy is relative to bcc Li, hcp Sc (ferromagnetic in r²SCAN, unlike the real metal; the moments lower that metal by about 40 meV per Sc atom), fcc Pt and tetragonal In.", "The ScPt in the mixture lies 15 meV per atom below a measured form, which is in space group Pm-3m (COD 1523662).", "The relaxed crystal is itself among the listed phases, one from Alexandria.", "No lower state came from starting with parallel or opposed spins."]}, "run_times": {"relaxation_and_ground_state": ["The learned potential PET-MAD, first guess at the structure, which DFT may not use (4 atoms): 13 s on 4 vCPUs (AMD EPYC).", "r²SCAN single point, 11 runs: from 6 s (4 atoms, 8×8×8 k-mesh, light settings) to 22 s (8 atoms, 256 k-points, spin-polarised, light settings) on 4 vCPUs (Intel Xeon), summing to 2.5 min.", "r²SCAN relaxation, 2 runs (4 atoms): 10 s (8×8×8 k-mesh, 4 steps) and 19 s (15×15×15 k-mesh, 2 steps) on 4 vCPUs (Intel Xeon).", "r²SCAN single point with band energies (4 atoms, 9×9×9 k-mesh, bands at 108 k-points): 9 s on 4 vCPUs (Intel Xeon).", "r²SCAN single point with density of states (4 atoms, 2,000 k-points): 13 s on 4 vCPUs (Intel Xeon).", "r²SCAN+SOC single point with density of states (4 atoms, 2,000 k-points): 14 s on 16 vCPUs (Intel Xeon).", "Together these used 18 vCPU-minutes."]}}